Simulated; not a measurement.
{"formula": "Th2Se5", "space_group": "Pbcn", "property": "point defect", "of": {"defect": "Br on Se's site", "site": ["Se", "4c", 0, 0.7496, 0.25]}, "method": {"name": "HSE06 supercell at one k-point, with the atoms held where r²SCAN left them after a search in PBEsol, and corrected for its size", "program": "VASP 6.6.1, with our DFT code for the band gap and the permittivities, and pydefect 0.10.1 for the correction"}, "notes": ["Charges from +1 to −1 were calculated, in a supercell of 56 atoms whose images lie 11.4 Å apart. There, at one mean-value k-point, away from Γ, VASP relaxed twelve defect structures with PBEsol, and then, with r²SCAN, the best at each charge that the defect held. A relaxation stops, often at its first step in the second functional, once it is predicted to gain under 4 meV more in the first or 8 meV in the second, and that gain is counted. One that runs out of steps may have up to 50 meV left. The size correction (after Kumagai and Oba) uses a static permittivity of 19 to 90 by axis. Of three sites it is on the one that is lowest at a charge of +1, by 0.25 and 0.25 eV in PBEsol. Its other charges were started only there, and on another site its levels may differ.", "Only the nearest neighbours are listed, so longer bonds may be left out.", "A shallow level's depth isn't the hybrid's own, since the model takes its mass and permittivity from the study in r²SCAN."], "caution": "Some of these results are doubtful; see the notes after them.", "values": {"host_band_gap_eV": 1.36, "stable_charges": [1, 0], "further_charges_may_be_stable": true, "transition_levels": [{"charges": "+1/0", "above_valence_band_eV": 1.36, "below_conduction_band_eV": 0.0, "kind": "shallow donor"}]}, "structure": {"cell": {"a": 8.029, "b": 10.722, "c": 8.041}, "sites": [["Th", "8d", 0.262, 0.1471, -0.0129], ["Se", "4c", 0, 0.7496, 0.25], ["Se", "8d", 0.11, 0.1021, 0.3596], ["Se", "8d", 0.1325, 0.3927, 0.1162]], "relaxed_in": "r²SCAN", "starting_structure": "a measured one from the Crystallography Open Database"}, "ground_state": {"method": "r²SCAN", "program": "our DFT code", "energy_above_hull_meV_per_atom": 0, "magnetic_order": "none"}, "notes_on_the_results": {"notes": ["VASP then ran HSE06 on two of the defect's structures and on the perfect cell, with the atoms held. Those are the states that were stable in r²SCAN or might become so, and the hybrid hasn't tested any other charge. The valence-band top is the perfect cell's highest level, moved by r²SCAN's step from its k-point to the true top, and the gap of 1.4 eV is HSE06's by our DFT code. These values leave out spin–orbit coupling, which narrows the ground state's gap by 0.03 eV.", "As the Fermi level rises through the gap, the defect's charge goes from +1 to 0. (+1/0) is shallow: no deeper state of its electron was found, and a hydrogen-like model with a calculated band mass of 0.25 free-electron masses binds it by under 0.01 eV. No negative state was found to be stable in the gap.", "Counting from the valence-band top, the study from r²SCAN's energies, in the same gap, has (+1/0) shallow, under 0.01 eV from the conduction-band bottom by a hydrogen-like model.", "At a charge of +1, it has 4 Th at 3.15 Å and 8 Se at 3.52 Å, where Se had 4 Th at 3.05 Å and 8 Se at 3.48 to 3.63 Å.", "In HSE06 some of the charge is in a band at a charge of 0, so that state is left out.", "Much of the conduction-band bottom lies on Th, whose 5f levels r²SCAN misplaces, so the defect's levels are less sure than usual. At a charge of −1 the extra electrons spread widely from each of the search's usual starting structures that settled in PBEsol, whose conduction band lies too low. So four distorted starting structures were relaxed again at a k-point where that band lies 0.17 eV higher. None gave a settled structure with those electrons localised in the gap. A DX centre isn't ruled out.", "These further numbers aren't settled. A state at a charge of 0 isn't counted, since some of the charge is in a band. If it is counted, then by HSE06's own states, at +1 and 0, (+1/0) lies 0.43 eV inside the conduction band. The energy of so spread an electron depends on the cell. At its one k-point, the perfect crystal's lowest empty level lies 0.65 eV above the conduction-band bottom, and the electron gains up to 0.09 eV by exchange with itself.", "The remaining notes are on the crystal's structure and ground state.", "At its size, the gap in r²SCAN is typically 20 to 40% too narrow, by our tests, and can be under half the real one."], "on_the_method": {"known_error": "Twenty donors' levels were 0.13 eV from measured ones on average, but the eight deeper than 0.1 eV were 0.3 off and the worst 1.2."}}, "run_times": {"this_property": ["Our DFT code, r²SCAN single point (28 atoms, 3×3×3 k-mesh): 20 s on 4 vCPUs (Intel Xeon).", "Our DFT code, r²SCAN single point (28 atoms, 72 k-points): 17 s on 16 vCPUs (AMD EPYC).", "Our DFT code, HSE06 single point with band energies (28 atoms, 24 k-points, bands at 4 k-points): 80 min on 32 vCPUs (Intel Xeon).", "Our DFT code, r²SCAN single point with band energies (28 atoms, 36 k-points, bands at 4 k-points): 14 s on 16 vCPUs (AMD EPYC).", "Our DFT code, r²SCAN DFPT Γ-point phonons, permittivity and Born charges with their ground state (28 atoms, 36 k-points, 800-point k-mesh for the field's response in a reduced basis): 44 min on 32 vCPUs (Intel Xeon).", "pydefect, finite-size charge corrections, 15 runs: 2 to 4 s each on 4 vCPUs, summing to 35 s.", "Its runs, timed or not, include those on the perfect crystal, and the semilocal search for the defect's structures."]}}